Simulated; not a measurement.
{"material": "amorphous Al₁O₁.₀₉N₀.₂₇ on InGaAs₂", "family": "amorphous insulators on silicon, germanium and other cubic channels", "design": {"channel": "InGaAs2", "host": "Al", "guest": null, "share": 0.4, "nitrogen": 0.2}, "what": "one periodic stack of amorphous Al₁O₁.₀₉N₀.₂₇ and InGaAs₂(001), with two interfaces", "formula": "Al75Ga24In24As40N23O90", "method": "A stack is periodic, with two abrupt interfaces on InGaAs₂(001), and has no native oxide, interlayer, hydrogen or fixed charge. Both of the channel's faces end in Ga and In. The insulator has just enough extra anions to take the electrons of the faces' cut bonds. The channel is an unstrained, ordered cell of eight atoms, and not a random alloy. The insulator was melted and quenched between the faces by the learned potential PET-MAD, with every mass set to 25 u, under restraints that keep the channel whole, its back bonds free of anions, the anions apart and the film unpolarised. Then r²SCAN relaxed it for up to about eight steps at one k-point, with the channel's inner planes held, and lined up the two sides by the potentials at their atoms. The insulator's edges are medians over 6 cells of the glass alone, which PET-MAD quenched and r²SCAN relaxed. They are from PBE0 with 1/ε∞ of exact exchange, in one snapshot of PET-MAD's zero-point and 300 K vibrations. The channel's edges are HSE06's at r²SCAN's lattice, with the valence edge raised as spin–orbit coupling raises r²SCAN's. The code is our DFT code, but for the channel's lattice and spin–orbit shift and the glass's ε∞, which are VASP's.", "check_against_measurements": {"summary": "This method failed its check, against internal photoemission from one group on 12 channels and photoemission from seven groups on silicon. Between channels, a change in the insulator's conduction edge over the channel's valence edge was 0.68 eV off (root mean square), where 0.5 was allowed and predicting no change gives 0.70. A change of insulator was 0.69 eV off for electrons, against 0.64, and 0.87 for holes, against 0.92. Without silica, both were about twice as far off as predicting no change. Against internal photoemission, the conduction edges of insulators other than silica lay 0.5 eV too low on silicon, on average, and 0.5 eV too high on germanium. Barriers for holes were 0.7 eV too high on average, and Al₂O₃'s and HfO₂'s on silicon 0.9 to 2.3 eV too high. Nine of the alloy channels weren't compared, SiGe among them. The channel's gap, which the barrier for electrons subtracts, is unchecked, as are the density, the permittivity and the bonds.", "properties": {}}, "caveats": ["The potential feels no long-range field, and it sets where the ions near the interface end up, and so the interface's dipole. Melting eight pairs again in r²SCAN moved their mean barriers by up to 0.7 eV, and the standard errors leave that out.", "A stack has a gap if r²SCAN gives it over 0.3 eV at its one k-point. The others are averaged in, and the mean is unsound if they are the majority.", "By our own rule, a cell is partly crystallised if its cations' strongest Bragg peak is over half a perfect crystal's. Glassy ones have 0.15 to 0.4 of it, and some lie between.", "The hybrid's gaps of these glasses can miss those of real films by about 2 eV either way. Silica's is 9.9 eV against a measured 8.9 (Afanas'ev and Stesmans, 2000)."], "against_photoemission": "This very pair wasn't compared. In the check's Al₂O₃ on InGaAs₂, the insulator's conduction edge over the channel's valence edge is 0.27 eV below one group's measured value, and the barrier for holes is 1.33 eV above what follows from that group's gap of the insulator. Nitrogen moves the valence edge, and this design may miss by another amount.", "this_stack": {"electron_barrier_ev": 2.594, "hole_barrier_ev": 2.806, "r2scan_gap_at_one_k_point_ev": 1.196}, "mean_of_all_stacks": {"electron_barrier_ev": 2.731, "hole_barrier_ev": 2.672, "percent_with_a_gap": 90.0}, "partly_crystallised": false, "strongest_bragg_peak_of_the_cations": 0.153, "mean_atom_of_the_channel_faces": {"bonds_to_insulator_anions": 2.125, "bonds_to_insulator_cations": 0.438, "bonds_along_the_face": 0.0, "share_with_under_four_bonds": 0.0}, "largest_force_left_ev_angstrom": 0.07, "quench_ps": 13.8, "structure_from_learned_potential": {"lattice_angstrom": [[11.782, 0.0, 0.0], [0.0, 11.782, 0.0], [0.0, 0.0, 33.005]], "sites_fractional": [["Ga", 0.9588, 0.9595, 0.4543], ["In", 0.283, 0.3018, 0.4468], ["Ga", 0.0125, 0.5609, 0.4458], ["In", 0.2608, 0.7547, 0.4218], ["Ga", 0.4824, 0.0194, 0.4506], ["In", 0.727, 0.2072, 0.4474], ["Ga", 0.5142, 0.4903, 0.4308], ["In", 0.7356, 0.7427, 0.4495], ["As", 0.1022, 0.384, 0.41], ["As", 0.37, 0.1341, 0.4009], ["As", 0.1029, 0.8889, 0.4007], ["As", 0.396, 0.6164, 0.3898], ["As", 0.632, 0.3561, 0.3957], ["As", 0.8852, 0.1086, 0.406], ["As", 0.5999, 0.8772, 0.4075], ["As", 0.8755, 0.6393, 0.3986], ["Ga", 0.0019, 0.2487, 0.3602], ["In", 0.2481, 0.0044, 0.3558], ["Ga", 0.9994, 0.7546, 0.3555], ["In", 0.2388, 0.4901, 0.3565], ["Ga", 0.4981, 0.2439, 0.3554], ["In", 0.7427, 0.994, 0.3588], ["Ga", 0.5073, 0.7561, 0.3547], ["In", 0.7532, 0.5009, 0.3556], ["As", 0.1151, 0.125, 0.3123], ["As", 0.385, 0.375, 0.3123], ["As", 0.1151, 0.625, 0.3123], ["As", 0.385, 0.875, 0.3123], ["As", 0.6151, 0.125, 0.3123], ["As", 0.885, 0.375, 0.3123], ["As", 0.6151, 0.625, 0.3123], ["As", 0.885, 0.875, 0.3123], ["Ga", 0.0, 0.0, 0.2677], ["In", 0.25, 0.25, 0.2677], ["Ga", 0.0, 0.5, 0.2677], ["In", 0.25, 0.75, 0.2677], ["Ga", 0.5, 0.0, 0.2677], ["In", 0.75, 0.25, 0.2677], ["Ga", 0.5, 0.5, 0.2677], ["In", 0.75, 0.75, 0.2677], ["As", 0.1151, 0.375, 0.2231], ["As", 0.385, 0.125, 0.2231], ["As", 0.1151, 0.875, 0.2231], ["As", 0.385, 0.625, 0.2231], ["As", 0.6151, 0.375, 0.2231], ["As", 0.885, 0.125, 0.2231], ["As", 0.6151, 0.875, 0.2231], ["As", 0.885, 0.625, 0.2231], ["Ga", 0.0, 0.25, 0.1785], ["In", 0.25, 0.0, 0.1785], ["Ga", 0.0, 0.75, 0.1785], ["In", 0.25, 0.5, 0.1785], ["Ga", 0.5, 0.25, 0.1785], ["In", 0.75, 0.0, 0.1785], ["Ga", 0.5, 0.75, 0.1785], ["In", 0.75, 0.5, 0.1785], ["As", 0.1151, 0.125, 0.1339], ["As", 0.385, 0.375, 0.1339], ["As", 0.1151, 0.625, 0.1339], ["As", 0.385, 0.875, 0.1339], ["As", 0.6151, 0.125, 0.1339], ["As", 0.885, 0.375, 0.1339], ["As", 0.6151, 0.625, 0.1339], ["As", 0.885, 0.875, 0.1339], ["Ga", 0.0006, 0.0004, 0.0895], ["In", 0.2469, 0.2522, 0.087], ["Ga", 0.989, 0.5152, 0.0872], ["In", 0.2498, 0.7512, 0.0901], ["Ga", 0.5015, 0.9983, 0.0887], ["In", 0.749, 0.2533, 0.0914], ["Ga", 0.4969, 0.5059, 0.0921], ["In", 0.7517, 0.7562, 0.0849], ["As", 0.1141, 0.3951, 0.0453], ["As", 0.3931, 0.1268, 0.0442], ["As", 0.1358, 0.8914, 0.0464], ["As", 0.3926, 0.6333, 0.047], ["As", 0.6249, 0.3964, 0.0505], ["As", 0.8743, 0.1233, 0.0468], ["As", 0.6101, 0.8799, 0.0362], ["As", 0.893, 0.6474, 0.0366], ["Ga", 0.0126, 0.2434, 0.012], ["In", 0.3141, 0.9589, 0.9986], ["Ga", 0.0431, 0.7881, 0.9921], ["In", 0.2485, 0.5252, 0.001], ["Ga", 0.4933, 0.2885, 0.0108], ["In", 0.7009, 0.0612, 0.9984], ["Ga", 0.5016, 0.7278, 0.9902], ["In", 0.7266, 0.5323, 0.9988], ["O", 0.4197, 0.7939, 0.8122], ["O", 0.576, 0.025, 0.9297], ["O", 0.5312, 0.9949, 0.8043], ["Al", 0.3499, 0.3095, 0.9355], ["Al", 0.4798, 0.4047, 0.7819], ["O", 0.8914, 0.8345, 0.48], ["O", 0.7488, 0.6673, 0.872], ["O", 0.2079, 0.1101, 0.8656], ["Al", 0.5001, 0.2668, 0.4879], ["O", 0.8652, 0.8448, 0.6427], ["Al", 0.1123, 0.0299, 0.8358], ["N", 0.012, 0.901, 0.9543], ["N", 0.3901, 0.3829, 0.9818], ["O", 0.4569, 0.5406, 0.7621], ["Al", 0.6884, 0.816, 0.7095], ["Al", 0.7983, 0.0568, 0.7309], ["Al", 0.2962, 0.8132, 0.7812], ["Al", 0.3406, 0.1014, 0.5316], ["Al", 0.634, 0.5778, 0.5087], ["Al", 0.7354, 0.8086, 0.8577], ["Al", 0.8082, 0.9739, 0.6481], ["Al", 0.49, 0.968, 0.7515], ["Al", 0.9533, 0.7321, 0.5173], ["O", 0.3185, 0.5429, 0.6829], ["Al", 0.6785, 0.0231, 0.809], ["O", 0.2374, 0.0127, 0.9424], ["O", 0.9271, 0.2874, 0.9668], ["Al", 0.0066, 0.0849, 0.7496], ["Al", 0.0848, 0.4506, 0.7416], ["Al", 0.2718, 0.7273, 0.9406], ["Al", 0.0928, 0.0358, 0.957], ["Al", 0.6854, 0.5827, 0.8321], ["Al", 0.2387, 0.0312, 0.7624], ["O", 0.3257, 0.3912, 0.5471], ["N", 0.0954, 0.1953, 0.6474], ["Al", 0.9567, 0.2129, 0.6708], ["O", 0.4755, 0.615, 0.6197], ["Al", 0.3541, 0.3042, 0.5901], ["Al", 0.591, 0.9642, 0.5895], ["O", 0.225, 0.766, 0.8929], ["N", 0.101, 0.7805, 0.531], ["Al", 0.616, 0.6805, 0.6283], ["O", 0.8908, 0.3165, 0.514], ["O", 0.6861, 0.719, 0.5111], ["Al", 0.3247, 0.8833, 0.5212], ["Al", 0.4977, 0.7069, 0.7728], ["O", 0.2082, 0.5, 0.8528], ["Al", 0.092, 0.9524, 0.5358], ["N", 0.4952, 0.3523, 0.6017], ["N", 0.8686, 0.368, 0.6668], ["Al", 0.3118, 0.0627, 0.9007], ["O", 0.4614, 0.9527, 0.6117], ["O", 0.3535, 0.7144, 0.7465], ["Al", 0.3358, 0.896, 0.6215], ["Al", 0.3741, 0.2009, 0.7306], ["Al", 0.7962, 0.2923, 0.7076], ["O", 0.9001, 0.9759, 0.759], ["Al", 0.5534, 0.1749, 0.9258], ["O", 0.6192, 0.5083, 0.8725], ["O", 0.0076, 0.0416, 0.5005], ["O", 0.3006, 0.1589, 0.7722], ["O", 0.2846, 0.2219, 0.6871], ["N", 0.6918, 0.5454, 0.6075], ["O", 0.2282, 0.0005, 0.5226], ["N", 0.7339, 0.2862, 0.5914], ["Al", 0.4872, 0.8961, 0.8417], ["Al", 0.3119, 0.4046, 0.8676], ["O", 0.1652, 0.6971, 0.9774], ["Al", 0.9596, 0.4919, 0.6803], ["Al", 0.4512, 0.5054, 0.9475], ["Al", 0.4928, 0.8992, 0.9192], ["O", 0.8253, 0.8963, 0.8892], ["O", 0.2746, 0.5814, 0.5226], ["Al", 0.5396, 0.4967, 0.5928], ["O", 0.6349, 0.7984, 0.5947], ["Al", 0.2193, 0.4797, 0.5698], ["Al", 0.8908, 0.1736, 0.9335], ["O", 0.2409, 0.3794, 0.6154], ["O", 0.0961, 0.4484, 0.5458], ["O", 0.7921, 0.5169, 0.8008], ["O", 0.1922, 0.7234, 0.809], ["O", 0.6889, 0.029, 0.6219], ["O", 0.0295, 0.5339, 0.818], ["Al", 0.1568, 0.8304, 0.6649], ["Al", 0.1146, 0.2148, 0.8889], ["Al", 0.8879, 0.3992, 0.9305], ["Al", 0.585, 0.2616, 0.5723], ["N", 0.6017, 0.8653, 0.8788], ["Al", 0.7377, 0.1707, 0.6297], ["O", 0.2111, 0.5185, 0.7613], ["O", 0.7901, 0.1233, 0.5063], ["Al", 0.3327, 0.573, 0.7329], ["O", 0.6061, 0.255, 0.8823], ["Al", 0.9488, 0.703, 0.706], ["O", 0.6869, 0.1023, 0.7627], ["Al", 0.1785, 0.7406, 0.5806], ["O", 0.6783, 0.9404, 0.5411], ["Al", 0.7438, 0.3749, 0.7921], ["O", 0.2241, 0.9676, 0.65], ["Al", 0.1874, 0.321, 0.6598], ["O", 0.2962, 0.7712, 0.6503], ["O", 0.2972, 0.8338, 0.5721], ["O", 0.7392, 0.9592, 0.697], ["Al", 0.1874, 0.0962, 0.677], ["O", 0.0349, 0.117, 0.8027], ["O", 0.2045, 0.9368, 0.8074], ["O", 0.402, 0.1721, 0.9211], ["O", 0.0714, 0.7839, 0.7031], ["O", 0.0436, 0.9934, 0.5818], ["Al", 0.9837, 0.367, 0.5546], ["Al", 0.5374, 0.3836, 0.8633], ["N", 0.015, 0.1043, 0.9106], ["O", 0.6405, 0.7195, 0.6764], ["Al", 0.0167, 0.1188, 0.6057], ["N", 0.6151, 0.3117, 0.5186], ["O", 0.3276, 0.5889, 0.9457], ["Al", 0.7533, 0.3504, 0.5351], ["O", 0.8239, 0.7688, 0.7297], ["N", 0.8664, 0.7206, 0.566], ["O", 0.3973, 0.9563, 0.8801], ["Al", 0.9378, 0.7434, 0.6178], ["O", 0.5966, 0.2092, 0.975], ["Al", 0.3898, 0.4873, 0.5151], ["O", 0.0496, 0.9105, 0.8603], ["O", 0.9232, 0.7306, 0.8012], ["Al", 0.7496, 0.229, 0.8616], ["N", 0.9667, 0.559, 0.7328], ["O", 0.7174, 0.0799, 0.8566], ["O", 0.4314, 0.9805, 0.5064], ["Al", 0.1726, 0.5769, 0.8088], ["O", 0.0848, 0.7801, 0.6193], ["Al", 0.6014, 0.2079, 0.7301], ["N", 0.5733, 0.6095, 0.9577], ["O", 0.2331, 0.6078, 0.5992], ["O", 0.1501, 0.6362, 0.4511], ["O", 0.0973, 0.4176, 0.6878], ["N", 0.4245, 0.4055, 0.4674], ["Al", 0.6831, 0.5823, 0.9145], ["O", 0.0604, 0.3032, 0.8503], ["N", 0.8259, 0.2707, 0.8168], ["O", 0.9353, 0.627, 0.6558], ["O", 0.112, 0.1405, 0.9926], ["O", 0.8953, 0.4544, 0.5861], ["Al", 0.3355, 0.6259, 0.6407], ["O", 0.3625, 0.2035, 0.4942], ["N", 0.7814, 0.4983, 0.9418], ["O", 0.5671, 0.838, 0.7427], ["N", 0.5811, 0.1281, 0.4708], ["O", 0.5147, 0.5441, 0.5385], ["O", 0.7514, 0.5017, 0.5273], ["Al", 0.9186, 0.589, 0.7863], ["O", 0.6869, 0.207, 0.6823], ["N", 0.4304, 0.4112, 0.9029], ["Al", 0.6525, 0.0764, 0.5193], ["Al", 0.7266, 0.8021, 0.553], ["O", 0.2266, 0.3109, 0.9035], ["O", 0.6171, 0.5831, 0.4563], ["N", 0.4015, 0.8273, 0.9582], ["O", 0.7004, 0.3346, 0.7432], ["O", 0.0346, 0.3352, 0.7668], ["O", 0.6048, 0.3902, 0.8114], ["Al", 0.9624, 0.9389, 0.9048], ["O", 0.0059, 0.4576, 0.9083], ["O", 0.3021, 0.7834, 0.4838], ["O", 0.9523, 0.5999, 0.4939], ["Al", 0.9773, 0.2626, 0.8075], ["O", 0.4799, 0.3029, 0.7422], ["Al", 0.7062, 0.9886, 0.9013], ["O", 0.4908, 0.0985, 0.7232], ["Al", 0.9258, 0.1623, 0.5209], ["Al", 0.0626, 0.4508, 0.8622], ["Al", 0.8589, 0.8396, 0.7764], ["O", 0.7844, 0.0696, 0.9397], ["Al", 0.1602, 0.8117, 0.851], ["O", 0.6164, 0.6753, 0.8014], ["Al", 0.8109, 0.5729, 0.5697], ["O", 0.5699, 0.1125, 0.5624], ["O", 0.8325, 0.2767, 0.9015], ["Al", 0.7814, 0.4119, 0.6211], ["N", 0.1315, 0.0426, 0.724], ["O", 0.3448, 0.9312, 0.75], ["Al", 0.194, 0.6838, 0.4991], ["O", 0.7482, 0.8867, 0.8095], ["N", 0.883, 0.1115, 0.6373], ["N", 0.8987, 0.1753, 0.7215], ["O", 0.402, 0.3739, 0.8266], ["O", 0.0009, 0.2154, 0.5642], ["O", 0.3283, 0.1639, 0.5778]]}, "structure_after_r2scan": {"lattice_angstrom": [[11.782, 0.0, 0.0], [0.0, 11.782, 0.0], [0.0, 0.0, 33.005]], "sites_fractional": [["Ga", 0.9518, 0.944, 0.4557], ["In", 0.2801, 0.2892, 0.4463], ["Ga", 0.0072, 0.5483, 0.4458], ["In", 0.256, 0.7456, 0.4225], ["Ga", 0.4785, 0.0053, 0.4504], ["In", 0.7218, 0.1972, 0.4516], ["Ga", 0.5096, 0.4777, 0.431], ["In", 0.7298, 0.7266, 0.4514], ["As", 0.0988, 0.3737, 0.4103], ["As", 0.3711, 0.1266, 0.4003], ["As", 0.0995, 0.8822, 0.4018], ["As", 0.3936, 0.6092, 0.3906], ["As", 0.6318, 0.3462, 0.3967], ["As", 0.881, 0.1019, 0.4087], ["As", 0.5978, 0.8659, 0.4084], ["As", 0.873, 0.6338, 0.399], ["Ga", 0.9975, 0.243, 0.3602], ["In", 0.2434, 0.9997, 0.3562], ["Ga", 0.9963, 0.7505, 0.3557], ["In", 0.2344, 0.4851, 0.357], ["Ga", 0.4962, 0.241, 0.3553], ["In", 0.7392, 0.9903, 0.36], ["Ga", 0.5032, 0.7507, 0.3549], ["In", 0.7492, 0.496, 0.3562], ["As", 0.1151, 0.125, 0.3123], ["As", 0.385, 0.375, 0.3123], ["As", 0.1151, 0.625, 0.3123], ["As", 0.385, 0.875, 0.3123], ["As", 0.6151, 0.125, 0.3123], ["As", 0.885, 0.375, 0.3123], ["As", 0.6151, 0.625, 0.3123], ["As", 0.885, 0.875, 0.3123], ["Ga", 0.0, 0.0, 0.2677], ["In", 0.25, 0.25, 0.2677], ["Ga", 0.0, 0.5, 0.2677], ["In", 0.25, 0.75, 0.2677], ["Ga", 0.5, 0.0, 0.2677], ["In", 0.75, 0.25, 0.2677], ["Ga", 0.5, 0.5, 0.2677], ["In", 0.75, 0.75, 0.2677], ["As", 0.1151, 0.375, 0.2231], ["As", 0.385, 0.125, 0.2231], ["As", 0.1151, 0.875, 0.2231], ["As", 0.385, 0.625, 0.2231], ["As", 0.6151, 0.375, 0.2231], ["As", 0.885, 0.125, 0.2231], ["As", 0.6151, 0.875, 0.2231], ["As", 0.885, 0.625, 0.2231], ["Ga", 0.0, 0.25, 0.1785], ["In", 0.25, 0.0, 0.1785], ["Ga", 0.0, 0.75, 0.1785], ["In", 0.25, 0.5, 0.1785], ["Ga", 0.5, 0.25, 0.1785], ["In", 0.75, 0.0, 0.1785], ["Ga", 0.5, 0.75, 0.1785], ["In", 0.75, 0.5, 0.1785], ["As", 0.1151, 0.125, 0.1339], ["As", 0.385, 0.375, 0.1339], ["As", 0.1151, 0.625, 0.1339], ["As", 0.385, 0.875, 0.1339], ["As", 0.6151, 0.125, 0.1339], ["As", 0.885, 0.375, 0.1339], ["As", 0.6151, 0.625, 0.1339], ["As", 0.885, 0.875, 0.1339], ["Ga", 0.0007, 0.0, 0.0895], ["In", 0.2468, 0.2514, 0.087], ["Ga", 0.9888, 0.5142, 0.0872], ["In", 0.2504, 0.7506, 0.0903], ["Ga", 0.5016, 0.9974, 0.0885], ["In", 0.7503, 0.2517, 0.0914], ["Ga", 0.4977, 0.5048, 0.092], ["In", 0.7518, 0.756, 0.0847], ["As", 0.1134, 0.3929, 0.0453], ["As", 0.3916, 0.1251, 0.0445], ["As", 0.1362, 0.8911, 0.0468], ["As", 0.3917, 0.6306, 0.0473], ["As", 0.6247, 0.3938, 0.0509], ["As", 0.8729, 0.1197, 0.0468], ["As", 0.6091, 0.8779, 0.0364], ["As", 0.8935, 0.6459, 0.0369], ["Ga", 0.0114, 0.2408, 0.0125], ["In", 0.3141, 0.9559, 0.999], ["Ga", 0.0428, 0.7843, 0.993], ["In", 0.2481, 0.5223, 0.001], ["Ga", 0.491, 0.2871, 0.0117], ["In", 0.6974, 0.0611, 0.9988], ["Ga", 0.4988, 0.7226, 0.9903], ["In", 0.7242, 0.5305, 0.9996], ["O", 0.4194, 0.7819, 0.814], ["O", 0.5752, 0.02, 0.9321], ["O", 0.5328, 0.9824, 0.8046], ["Al", 0.3486, 0.305, 0.9363], ["Al", 0.4798, 0.39, 0.7824], ["O", 0.8868, 0.8171, 0.4819], ["O", 0.7479, 0.6606, 0.8732], ["O", 0.2051, 0.1033, 0.8665], ["Al", 0.4954, 0.2497, 0.4883], ["O", 0.8682, 0.8217, 0.6469], ["Al", 0.1084, 0.0215, 0.8377], ["N", 0.0114, 0.8988, 0.9564], ["N", 0.3879, 0.3811, 0.9827], ["O", 0.4564, 0.5255, 0.7627], ["Al", 0.6857, 0.7971, 0.7103], ["Al", 0.7966, 0.0418, 0.7303], ["Al", 0.297, 0.7989, 0.7825], ["Al", 0.3321, 0.0841, 0.5305], ["Al", 0.6293, 0.5576, 0.5096], ["Al", 0.7349, 0.8025, 0.86], ["Al", 0.8081, 0.9509, 0.6492], ["Al", 0.49, 0.9536, 0.7521], ["Al", 0.9487, 0.7136, 0.5185], ["O", 0.3149, 0.527, 0.6845], ["Al", 0.6798, 0.0132, 0.8097], ["O", 0.2372, 0.0109, 0.9434], ["O", 0.9252, 0.283, 0.9675], ["Al", 0.004, 0.07, 0.7512], ["Al", 0.0847, 0.4368, 0.7421], ["Al", 0.2709, 0.7252, 0.9407], ["Al", 0.0925, 0.0325, 0.9579], ["Al", 0.6868, 0.5748, 0.8329], ["Al", 0.2389, 0.0183, 0.7649], ["O", 0.3246, 0.3741, 0.5484], ["N", 0.0936, 0.1745, 0.6485], ["Al", 0.955, 0.1941, 0.6716], ["O", 0.4729, 0.5921, 0.6215], ["Al", 0.3507, 0.2835, 0.5906], ["Al", 0.5864, 0.9441, 0.5915], ["O", 0.2247, 0.7638, 0.8932], ["N", 0.0972, 0.7615, 0.5322], ["Al", 0.6132, 0.6569, 0.6303], ["O", 0.8848, 0.2927, 0.5149], ["O", 0.6815, 0.6982, 0.5132], ["Al", 0.3206, 0.8656, 0.5218], ["Al", 0.4974, 0.6947, 0.7734], ["O", 0.2066, 0.4914, 0.8534], ["Al", 0.0864, 0.9314, 0.5368], ["N", 0.4922, 0.3294, 0.6036], ["N", 0.8681, 0.3489, 0.6674], ["Al", 0.3112, 0.0583, 0.901], ["O", 0.4606, 0.932, 0.6165], ["O", 0.3539, 0.7, 0.7481], ["Al", 0.3324, 0.8773, 0.6228], ["Al", 0.3738, 0.1851, 0.7314], ["Al", 0.7955, 0.2756, 0.7084], ["O", 0.8978, 0.961, 0.7592], ["Al", 0.5521, 0.1701, 0.927], ["O", 0.6203, 0.499, 0.8731], ["O", 0.0026, 0.0223, 0.5022], ["O", 0.3049, 0.144, 0.7744], ["O", 0.2821, 0.2031, 0.6886], ["N", 0.688, 0.5228, 0.6091], ["O", 0.2216, 0.9808, 0.5234], ["N", 0.7302, 0.2639, 0.5929], ["Al", 0.4863, 0.8869, 0.8425], ["Al", 0.3111, 0.397, 0.8679], ["O", 0.1659, 0.6938, 0.9785], ["Al", 0.9582, 0.4731, 0.681], ["Al", 0.4504, 0.5015, 0.9475], ["Al", 0.4915, 0.8957, 0.9199], ["O", 0.8225, 0.8903, 0.8923], ["O", 0.2667, 0.5613, 0.5227], ["Al", 0.5355, 0.4741, 0.5938], ["O", 0.6327, 0.776, 0.5977], ["Al", 0.2159, 0.4591, 0.5708], ["Al", 0.8892, 0.1699, 0.9339], ["O", 0.2392, 0.3592, 0.6167], ["O", 0.0919, 0.4241, 0.5486], ["O", 0.7907, 0.5063, 0.8017], ["O", 0.1911, 0.7134, 0.8099], ["O", 0.6898, 0.0057, 0.6227], ["O", 0.0272, 0.524, 0.8189], ["Al", 0.1539, 0.8085, 0.6653], ["Al", 0.1137, 0.2084, 0.8897], ["Al", 0.8867, 0.3947, 0.931], ["Al", 0.5813, 0.239, 0.5737], ["N", 0.6006, 0.86, 0.8804], ["Al", 0.7372, 0.148, 0.6306], ["O", 0.2094, 0.5067, 0.7623], ["O", 0.7841, 0.0966, 0.5098], ["Al", 0.332, 0.5591, 0.734], ["O", 0.6053, 0.2487, 0.8841], ["Al", 0.9446, 0.6866, 0.7058], ["O", 0.687, 0.089, 0.7629], ["Al", 0.1773, 0.721, 0.581], ["O", 0.6671, 0.9168, 0.5428], ["Al", 0.7424, 0.3643, 0.792], ["O", 0.2197, 0.947, 0.652], ["Al", 0.185, 0.3004, 0.6607], ["O", 0.2935, 0.7511, 0.6511], ["O", 0.2951, 0.8165, 0.5731], ["O", 0.737, 0.9399, 0.6981], ["Al", 0.1844, 0.0763, 0.6788], ["O", 0.0293, 0.1054, 0.8044], ["O", 0.2033, 0.9263, 0.8107], ["O", 0.4009, 0.167, 0.9225], ["O", 0.0689, 0.7654, 0.7042], ["O", 0.0381, 0.9696, 0.5833], ["Al", 0.9783, 0.3434, 0.5554], ["Al", 0.536, 0.3756, 0.8637], ["N", 0.0138, 0.0985, 0.9119], ["O", 0.6372, 0.6963, 0.6787], ["Al", 0.0139, 0.0959, 0.607], ["N", 0.6119, 0.2898, 0.52], ["O", 0.3295, 0.5883, 0.9465], ["Al", 0.7494, 0.3302, 0.537], ["O", 0.8205, 0.7504, 0.7313], ["N", 0.8621, 0.7004, 0.5676], ["O", 0.3981, 0.9529, 0.8807], ["Al", 0.9356, 0.7226, 0.6186], ["O", 0.594, 0.206, 0.9765], ["Al", 0.3847, 0.4707, 0.5155], ["O", 0.0468, 0.9022, 0.8622], ["O", 0.9234, 0.7185, 0.8022], ["Al", 0.7477, 0.2229, 0.8621], ["N", 0.965, 0.5429, 0.7334], ["O", 0.7155, 0.0732, 0.8573], ["O", 0.4245, 0.9655, 0.5066], ["Al", 0.1696, 0.5672, 0.8092], ["O", 0.083, 0.7569, 0.6199], ["Al", 0.6006, 0.1924, 0.7305], ["N", 0.5735, 0.6041, 0.9587], ["O", 0.2319, 0.5877, 0.5998], ["O", 0.1436, 0.6263, 0.4507], ["O", 0.096, 0.3991, 0.6888], ["N", 0.4221, 0.39, 0.4682], ["Al", 0.6826, 0.575, 0.9149], ["O", 0.0566, 0.2956, 0.8518], ["N", 0.825, 0.2617, 0.8174], ["O", 0.933, 0.6065, 0.6564], ["O", 0.1111, 0.1371, 0.9939], ["O", 0.8885, 0.4316, 0.586], ["Al", 0.3327, 0.6059, 0.6413], ["O", 0.3563, 0.188, 0.4941], ["N", 0.7805, 0.4932, 0.9433], ["O", 0.5652, 0.8231, 0.7436], ["N", 0.5762, 0.1111, 0.4726], ["O", 0.5103, 0.5241, 0.5398], ["O", 0.746, 0.481, 0.5281], ["Al", 0.9174, 0.5775, 0.7865], ["O", 0.6877, 0.1871, 0.6836], ["N", 0.4287, 0.4059, 0.9036], ["Al", 0.6448, 0.0535, 0.5207], ["Al", 0.7204, 0.7809, 0.555], ["O", 0.2252, 0.3045, 0.9045], ["O", 0.6135, 0.5683, 0.4574], ["N", 0.4001, 0.8246, 0.9592], ["O", 0.6993, 0.3208, 0.7435], ["O", 0.0376, 0.3229, 0.7685], ["O", 0.604, 0.3749, 0.8123], ["Al", 0.9613, 0.9325, 0.9065], ["O", 0.0061, 0.4533, 0.9097], ["O", 0.2988, 0.7644, 0.4849], ["O", 0.9506, 0.5819, 0.4951], ["Al", 0.9759, 0.2526, 0.8084], ["O", 0.4797, 0.2869, 0.7433], ["Al", 0.7039, 0.9843, 0.9024], ["O", 0.4903, 0.0831, 0.7238], ["Al", 0.9187, 0.1392, 0.5226], ["Al", 0.0611, 0.4432, 0.8632], ["Al", 0.8566, 0.8255, 0.7771], ["O", 0.7812, 0.0683, 0.9408], ["Al", 0.1597, 0.8069, 0.8507], ["O", 0.6143, 0.6637, 0.8024], ["Al", 0.8054, 0.5522, 0.5704], ["O", 0.5653, 0.0908, 0.5646], ["O", 0.8317, 0.2728, 0.9018], ["Al", 0.7778, 0.3904, 0.6221], ["N", 0.1312, 0.0286, 0.727], ["O", 0.3444, 0.9179, 0.7527], ["Al", 0.1888, 0.666, 0.4991], ["O", 0.7495, 0.8767, 0.8115], ["N", 0.882, 0.0891, 0.6394], ["N", 0.8985, 0.1604, 0.7227], ["O", 0.4017, 0.3638, 0.8276], ["O", 0.9935, 0.1927, 0.566], ["O", 0.3219, 0.1444, 0.5773]]}, "definitions": "The barrier for holes is the channel's valence edge less the insulator's, and that for electrons is the insulator's conduction edge less the channel's. By our own rule, the glass's valence edge passes over one filled level for every 20 anions, which in oxides usually puts it 0.2 to 0.7 eV under the highest, and with nitrogen can put it further. Its conduction edge passes over up to as many empty levels that are spread over fewer than ten atoms.", "run_times": ["r²SCAN and HSE06 on the channel's crystal in our DFT code (8 atoms): 279 s on 16 vCPUs (AMD EPYC).", "melt, quench and vibrations of the glass with PET-MAD, 6 runs (130 atoms): 1,934 to 3,005 s each on 4 vCPUs (AMD EPYC).", "r²SCAN relaxation of the glass in our DFT code, 6 runs (130 atoms): 76 to 394 s each on 16 vCPUs (AMD EPYC, Intel Xeon).", "levels of the glass in our DFT code, once with HSE06 and twice with dielectric-dependent PBE0, 6 runs (130 atoms): 138 to 437 s each on 16 vCPUs (AMD EPYC, Intel Xeon).", "melt and quench of the insulator on the channel with PET-MAD, 10 runs (276 atoms): 1,224 to 3,676 s each on 16 vCPUs (AMD EPYC).", "r²SCAN relaxation of the stack in our DFT code, 10 runs (276 atoms): 191 to 1,202 s each on 16 vCPUs (AMD EPYC, Intel Xeon)."]}